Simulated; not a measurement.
{"material": "amorphous Hf₈₁Si₁₀Zr₉ oxide", "nominal_atomic_percent": {"Hf": 27.0, "O": 66.67, "Si": 3.33, "Zr": 3.0}, "how_its_cells_were_made": "The learned potential PET-MAD-S 1.6 cooled 6 melts of about 100 atoms (starting temperature 4200 to 4500 K) at 92 to 98 K/ps, with its pressure corrected to DFT's, to 45% of their starting temperature, and then to 300 K in a few ps. VASP, in r²SCAN+rVV10 without spin, then relaxed each glass's atoms and volume at 0 K. Springs kept the hot anions from pairing. So fast a quench leaves more disorder than a real glass has, and the composition may really crystallise or unmix.", "cell": "Number 2 of 6. One cell's values scatter about the glass's.", "atoms_in_the_cell": {"Hf": 27, "O": 68, "Si": 4, "Zr": 3}, "structure": {"method": "A learned potential's quench, last relaxed in r²SCAN+rVV10 by our DFT code.", "cubic_cell_side_angstrom": 10.833, "positions_angstrom": {"Hf": [[1.87, 8.96, 7.34], [1.88, 0.87, 9.22], [8.99, 0.81, 9.19], [3.96, 0.86, 1.16], [1.04, 8.95, 0.04], [4.33, 4.23, 2.22], [3.09, 7.04, 1.75], [5.21, 1.45, 8.32], [4.47, 9.02, 9.54], [4.19, 6.24, 7.71], [0.01, 0.97, 1.29], [6.85, 10.16, 6.62], [10.23, 10.77, 6.33], [5.86, 5.82, 10.62], [2.34, 5.68, 5.19], [0.35, 8.28, 3.28], [10.76, 2.95, 4.08], [7.37, 3.48, 3.83], [7.06, 10.6, 0.82], [2.28, 2.77, 6.63], [8.71, 5.88, 2.09], [7.29, 2.84, 0.21], [4.24, 8.59, 4.6], [5.11, 1.26, 4.58], [8.99, 7.67, 7.16], [0.6, 4.77, 0.97], [1.98, 0.37, 4.26]], "O": [[0.34, 10.0, 4.44], [9.68, 1.47, 7.52], [9.95, 8.3, 10.81], [1.14, 5.19, 9.66], [1.02, 7.84, 9.07], [7.0, 8.21, 6.51], [5.73, 3.34, 8.07], [8.74, 0.96, 0.6], [0.38, 9.85, 1.79], [3.85, 1.75, 9.98], [9.09, 2.82, 9.81], [9.02, 3.19, 4.81], [7.26, 5.5, 3.41], [9.69, 5.42, 0.29], [0.79, 2.88, 0.45], [6.03, 1.3, 6.42], [2.1, 0.29, 0.48], [2.6, 9.83, 9.17], [4.06, 5.13, 9.43], [5.85, 7.74, 3.89], [8.37, 7.04, 9.03], [5.56, 10.22, 8.23], [5.49, 10.12, 5.04], [10.54, 4.56, 2.74], [2.74, 9.69, 5.62], [1.05, 7.22, 1.52], [4.12, 6.81, 5.63], [7.77, 10.08, 2.57], [5.39, 7.29, 9.39], [1.99, 6.44, 7.29], [3.34, 1.26, 7.58], [1.14, 7.1, 4.65], [7.58, 6.98, 0.68], [7.64, 9.32, 10.24], [3.07, 8.18, 0.14], [7.07, 1.41, 3.82], [6.48, 4.23, 5.52], [9.48, 7.41, 2.98], [5.27, 3.1, 3.54], [0.72, 1.51, 5.51], [6.11, 5.82, 7.28], [9.6, 1.18, 3.1], [10.32, 6.02, 7.85], [3.31, 2.74, 1.42], [5.41, 3.9, 0.48], [1.75, 2.87, 8.65], [3.26, 1.84, 5.1], [2.64, 5.07, 0.94], [5.06, 10.09, 0.36], [1.19, 4.02, 5.26], [8.64, 9.99, 7.7], [3.39, 4.43, 6.66], [3.84, 0.31, 3.14], [1.03, 10.78, 7.58], [8.62, 6.53, 5.65], [6.01, 1.47, 1.23], [1.17, 1.66, 2.9], [4.94, 6.19, 1.52], [10.67, 8.69, 6.71], [2.93, 8.5, 3.09], [6.95, 1.22, 9.59], [8.2, 4.22, 7.52], [7.37, 4.66, 10.04], [8.03, 3.67, 1.87], [3.74, 8.19, 7.76], [8.47, 10.59, 5.15], [3.17, 5.46, 3.39], [10.83, 0.18, 10.05]], "Si": [[8.45, 7.92, 10.41], [8.3, 0.35, 3.63], [0.92, 6.32, 8.52], [6.66, 4.26, 7.14]], "Zr": [[6.69, 6.51, 5.19], [9.18, 4.72, 9.13], [2.95, 3.68, 10.22]]}}, "density": {"method": "The volume that VASP's r²SCAN+rVV10 gave after the learned potential's quench.", "known_error": "It was 4% from the measured density (root mean square) in 45 oxide glasses and dense films.", "g_per_cm3": 8.22}, "thermal_conductivity": {"method": "Calculated by the harmonic theory of Allen and Feldman, in r²SCAN+rVV10 without spin, by our plane-wave PAW DFT code. That relaxed the cell's atoms again at its volume, to 0.003 eV/Å, and found its force constants by perturbation theory, at 500 eV and Γ. They were interpolated to 4×4×4 wavevectors, with the long-ranged forces of the Born charges. A mode's diffusivity sums its couplings to the others by the heat flux, and we gave that sum's delta function a Gaussian's standard deviation of 1.1 meV, which is four spacings of the lower half of the modes. The modes have Bose–Einstein statistics, and the structure is frozen at every temperature. Anharmonicity, the long free paths of sound waves, any electrons' heat and a film's interfaces are left out.", "known_error": "It usually reads low, and it failed its check on films. For about 55 bulk oxide glasses at room temperature, it gave a median 0.8 of the measured value, and 0.65 to 1.1 for eight in ten. About a quarter of those were measured as diffusivities, which we multiplied by our own heat capacities. For 19 oxide and nitride films the median was 0.8 too, but that range was 0.5 to 1.6, and it predicted the changes between one laboratory's films no better than assuming none. In–Zn and In–Ga–Zn oxides read 0.45 to 0.75, and no oxide of Hf or Zr could be checked. Other temperatures are nearly unchecked, and the cold values can be much lower still, as Si₃N₄'s was at 100 K.", "cautions": ["Some of these results are doubtful; see the notes after them."], "at_300_k_w_per_m_k": 0.78, "along_x_y_and_z_at_300_k_w_per_m_k": [0.761, 0.789, 0.789], "by_temperature_w_per_m_k": {"100 K": 0.387, "150 K": 0.53, "200 K": 0.64, "250 K": 0.721, "300 K": 0.78, "400 K": 0.854, "500 K": 0.896, "600 K": 0.921}, "notes_on_the_results": {"cautions": ["In this cell, some interpolated modes away from Γ are imaginary, and are left out."]}}, "dielectric_response": {"method": "Perturbation theory in r²SCAN+rVV10 by our DFT code, on a shifted 2×2×2 mesh, with the ions' part from the harmonic modes at Γ. One soft mode can dominate that part in a cell.", "known_error": "These weren't themselves checked against measurements. In 356 oxide cells both constants were a median 2% above those of a method in VASP, whose static constant erred by about 25% against measured oxides. That one was 1.6 to 1.8 times too high for five of nine films with much La or Zr, and only 0.4 to 0.6 of the four highest measured constants, those of Nb₂O₅, SrTa₂O₆, LaLuO₃ and a bismuth borate.", "electronic_dielectric_constant": 4.12, "static_dielectric_constant": 17.3, "mean_born_charges_e": {"Hf": 4.95, "O": -2.4, "Si": 3.65, "Zr": 4.96}}, "run_times": ["r²SCAN+rVV10 relaxation, perturbation theory with a field and Allen–Feldman sums in our DFT code (102 atoms): 793 s on 16 vCPUs (AMD EPYC)."]}